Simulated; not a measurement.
{"formula": "La4NiS7", "space_group": "C2/m", "property": "magnetic moments under pressure", "method": {"name": "r²SCAN, from cells of slightly less and more volume with the shape and atoms relaxed, at 0 K", "program": "dft", "known_error": "In our tests of r²SCAN on three strongly magnetic metals, the net moment's fall with pressure was within 12% of the measured one in two of them, but three times too small in YFe₂, and in 29 crystals whose d ln m/d ln V was 1 or more, another meta-GGA found no magnetic order in half, and typically differed by a factor of two in the rest."}, "notes": ["The remaining notes are on the crystal's structure and ground state.", "Without a U, r²SCAN can turn an insulating sulfide or selenide with moments into a metal, as r²SCAN did GaV₄S₈ in our tests, though most such metals had no gap in HSE06 either.", "r²SCAN can give a metal moments that are too large, or that the real one lacks, and can choose the wrong order."], "caution": "The crystal's structure or ground state is in some doubt; see the notes after the results.", "values": {"log_moment_slope_with_log_volume": null, "hydrostatic_bulk_modulus_GPa": null}, "structure": {"cell": {"a": 15.347, "b": 4.613, "c": 10.818, "beta": 129.41}, "sites": [["La", "4i", 0.2842, 0, 0.6781], ["La", "4i", 0.4116, 0, 0.2174], ["Ni", "2a", 0, 0, 0], ["S", "2b", 0, 0.5, 0], ["S", "4i", 0.0621, 0, 0.2497], ["S", "4i", 0.2219, 0, 0.8658], ["S", "4i", 0.3628, 0, 0.4547]], "relaxed_in": "r²SCAN", "starting_structure": "a calculated one from the Open Quantum Materials Database"}, "ground_state": {"method": "r²SCAN", "program": "dft", "energy_above_hull_meV_per_atom": 106, "magnetic_order": "ferromagnetic", "kind_of_order_is_decided_in_this_method": false}, "notes_on_the_results": {"notes": ["The moments end in another state, even with no strain, so the numbers that follow may be far off, and don't count as results. With 2% less and more volume (steps of 0.02 in ln V), and the shape and atoms relaxed, in the same magnetic order, the pressure changes by +1.30 and −1.18 GPa, which is a bulk modulus of 61.9 GPa. Each 1% of volume changes a by 0.33%, b by 0.11% and c by 0.50%, and the angles too. The integral of the spin density's size, which is 0.07 μB per atom, changes by −0.60% when squeezed and by +0.40% when stretched, so d ln m/d ln V is 0.25. The net moment changes by −0.002 and +0.001 μB per formula unit.", "The remaining notes are on the crystal's structure and ground state.", "The magnetic order is undecided, since the lowest states are too close to rank with confidence."]}, "run_times": {"this_property": ["r²SCAN relaxation in a fixed cell, 9 runs (12 atoms, 375 k-points, spin-polarised): from 36 s (4 steps) to 86 s (5 steps) on 16 vCPUs, summing to 10 min."]}}